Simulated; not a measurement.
{"formula": "Ba2PtBi2", "space_group": "C2/m", "property": "optical response and colour of a metal", "method": {"name": "r²SCAN+rVV10", "program": "dft", "known_error": "In our tests on 21 metals, its reflectance near 633 nm missed the measured one by 4 percentage points in the median, but by 19 to 28 in copper, TiN and AuAl₂, and in an earlier test by 38 in VN."}, "notes": ["The spectrum is that of independent particles, without local fields or spin–orbit coupling. The free electrons' damping isn't calculated, but taken as 0.1 eV. The transitions between bands are smeared by 0.1 eV, and their lifetimes, which would smooth peaks and dips, are left out.", "A reflectance is a flat surface's at normal incidence, and the colour is that of its mirror reflection in daylight. They and ε are means over polarisations. The film is free-standing and has that mean ε, and the sunlight is AM1.5G. The sphere is far smaller than the wavelength, and a value for a range is a mean over photon energy.", "The lowest plasmon is taken as the first energy at which ε₁ rises through zero with an ε₂ under 2, or under 5 if that zero is sharp. The strongest peak of energy loss can lie far higher. Over 8 eV ε₁ often grazes zero, so the plasmon can be many eV wide, and another zero could have counted. Its energy hasn't been tested against measurement."], "caution": "The crystal's structure or ground state is in some doubt; see the notes after the results.", "structure": {"cell": {"a": 12.574, "b": 4.8, "c": 12.743, "beta": 118.82}, "sites": [["Ba", "4i", -0.0064, 0, 0.3461], ["Ba", "4i", 0.1696, 0, 0.114], ["Pt", "4i", 0.2986, 0, 0.6522], ["Bi", "4i", 0.3192, 0, 0.4376], ["Bi", "4i", 0.4724, 0, 0.1415]], "relaxed_in": "r²SCAN+rVV10", "starting_structure": "a calculated one from the Alexandria database"}, "values": {"unscreened_plasma_energy_of_free_electrons_eV": 2.35, "least_unscreened_plasma_energy_over_polarisations_eV": 1.33, "polarisation_of_plasmon_and_onset": "in the direction in which the crystal conducts best", "lowest_plasmon_eV": 10.72, "interband_onset_eV": null, "reflectance_percent": {"450 nm": 37, "550 nm": 35, "633 nm": 36, "650 nm": 35}, "permittivity_at_633_nm": {"ε1": 6.3, "ε2": 9.8}, "interband_ε2": {"0.5 eV": 34, "0.75 eV": 25, "1 eV": 14, "1.25 eV": 9.0, "1.5 eV": 8.0, "2 eV": 9.8, "3 eV": 9.7, "5 eV": 7.4}, "colour_CIELAB": {"L*": 66, "a*": 0, "b*": -2, "C*": 2}, "sunlight_absorbed_by_an_opaque_piece_percent": 59, "daylight_through_a_10_nm_film_percent": 40, "width_of_hyperbolic_range_eV": 0.0, "absorption_of_a_small_sphere_in_water_um2_per_um3": {"400 to 700 nm": 15, "700 to 1350 nm": 9.9}, "mean_interband_ε2_from_800_to_2500_nm": 16}, "ground_state": {"method": "r²SCAN+rVV10", "program": "dft", "energy_above_hull_meV_per_atom": 52, "magnetic_order": "none"}, "notes_on_the_results": {"notes": ["The free electrons' plasma energy is 2.35 eV (3.4 along b, 1.8 nearly perpendicular to the bc plane and 1.3 at 7° from c). The plasmon is given for light polarised in the direction in which the crystal conducts best. That polarisation's ε₁ first rises through zero at 1.48 eV, but with an ε₂ of 7.4 that is too damped to count as a plasmon. The lowest zero that is sharp, or has little loss, is the plasmon at 10.72 eV.", "Up to 8 eV, the mean ε₂ of the transitions between bands has a local peak of 10 at 2.6 eV. For light polarised in the direction in which the crystal conducts best, the ε₂ of the transitions between bands is already over 1 at 0.3 eV, the lowest energy that is looked at, so no onset is given. A clear window, in which it stays under 1 just above the plasmon, is looked for only where the plasmon lies under 5 eV.", "At 633 nm, depending on the polarisation, the reflectance runs from 32 to 40%, a contrast of 8 points.", "The absorption of a small sphere of it in water has no strong, clear peak between 0.5 and 5 eV, but rises to 65 μm² per μm³ by 5 eV. The sphere's plasmon needs ε₁ near −3.5 and a small ε₂.", "From 0.3 eV, the lowest energy that is looked at, to 1.48 eV, ε₁ is negative for one polarisation and positive for another, and that is the widest of several such stretches. But to count as hyperbolic it has to be larger in size than ε₂ in both, and no such range is 0.05 eV wide. Within that stretch it comes nearest at 0.30 eV, where ε is −103 + 98i along b and 30 + 66i at 9° from c.", "The remaining notes are on the crystal's structure and ground state.", "Spin–orbit coupling takes the ground state's density of states at the Fermi level from 0.41 to 0.58 per eV per atom. So large a change may come from a sharp peak, and is then unreliable."]}, "run_times": {"this_property": ["r²SCAN+rVV10 single point with independent-particle optics (10 atoms, 240 k-points, 189 bands, k·p interpolation between the k-points): 79 s on 16 vCPUs (AMD EPYC)."]}}